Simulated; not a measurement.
{"formula": "Cs2LiCmI6", "space_group": "Fm-3m", "property": "refractive index and optical absorption", "method": {"name": "r²SCAN+rVV10 by independent particles, moved to HSE06's gap, without excitons, local fields, phonons or spin–orbit coupling", "program": "dft", "known_error": "We have no test on magnets, and in our tests on 54 other crystals with direct gaps over 1.2 eV, it missed the refractive index measured below the gap by 3% on average."}, "notes": ["Spin–orbit coupling, which is left out, narrows the band gap by an estimated 0.39 eV, and may move the onsets by as much.", "The onsets share the error of HSE06's gap. We have no test on such magnets, and in our tests on four magnetic dioxides of actinides HSE06 missed the measured gap by 0.3 eV on average.", "The remaining notes are on the crystal's structure and ground state.", "Nearly all the compounds of Cm from which the hull is built are copies of like elements' compounds, so a missing competing phase is likelier than usual.", "The gap of a halide in r²SCAN+rVV10 is typically 25 to 35% too narrow, by our tests.", "With spin–orbit coupling a gap in r²SCAN+rVV10 is usually too narrow, so it needn't be nearer the real one than the gap without.", "r²SCAN+rVV10 can choose the wrong magnetic order, or give one to a crystal that really has none."], "caution": "The crystal's structure or ground state is in some doubt; see the notes after the results.", "structure": {"cell": {"a": 11.948}, "sites": [["Cs", "8c", 0.25, 0.25, 0.25], ["Li", "4a", 0, 0, 0], ["Cm", "4b", 0.5, 0.5, 0.5], ["I", "24e", 0.2452, 0, 0]], "relaxed_in": "r²SCAN+rVV10", "starting_structure": "a guess, made by putting other elements into another crystal's structure, with its cell estimated from like compounds, by learned potentials and a fit to DFT's volumes"}, "values": {"refractive_index_at_long_wavelengths": 1.91, "electronic_permittivity": 3.65, "refractive_index_at_589_nm": 1.96, "abbe_number": 24, "onset_of_direct_absorption_at_1_per_μm_eV": 4.1, "onset_above_band_gap_eV": 0.12, "onset_of_direct_absorption_at_10_per_μm_eV": 4.87, "direct_absorption_at_589_nm_per_μm": 0, "efficiency_of_an_ideal_solar_cell_0.5_μm_thick_by_direct_absorption_percent": 0.0}, "ground_state": {"method": "r²SCAN+rVV10", "program": "dft", "energy_above_hull_meV_per_atom": 3, "magnetic_order": "ferromagnetic", "kind_of_order_is_decided_in_this_method": false}, "notes_on_the_results": {"notes": ["Every transition is moved up by 1.21 eV, which makes the least direct gap 3.98 eV, as in HSE06. That is also its band gap.", "The transition across r²SCAN+rVV10's least direct gap, at Γ, is forbidden or nearly so: its Kane energy 2|p|²/m is under 0.01 eV. The first transition at that point whose mean Kane energy is 1 eV or more lies 0.79 eV higher.", "Up to 11 eV, the mean ε₂, smoothed by 0.1 eV, has 5 peaks, of which the lowest in energy and the most prominent are 3.2 at 5.1 eV, 3.7 at 6.4 eV, 6.5 at 7.8 eV and 6.6 at 8.7 eV.", "In a magnet one shift for all transitions is crude, and those within an ion's own shell, which colour many such crystals, are missing. If p, d or f levels of Cm and I form a band edge, spin–orbit coupling mixes them, which can brighten a weak or forbidden transition, though not one that parity forbids. r²SCAN+rVV10 misplaces the f levels of Cm, so the transitions from or to them are unreliable.", "The remaining notes are on the crystal's structure and ground state.", "The magnetic order is undecided, since the lowest states are too close to rank with confidence. The spins lie 8.4 Å or more apart and hardly couple, so they would be paramagnetic at all but the lowest temperatures."]}, "run_times": {"this_property": ["HSE06 single point with band energies (10 atoms, 16 k-points, bands at 2 k-points, spin-polarised): 92 s on 16 vCPUs (Intel Xeon).", "r²SCAN+rVV10 single point with independent-particle optics, 2 runs (10 atoms, 128 k-points, spin-polarised): 2.0 min (1 k-point for the optics, 40 empty bands) and 16 min (83 empty bands, k·p interpolation between the k-points) on 4 vCPUs (Intel Xeon).", "Together these used 95 vCPU-minutes."]}}